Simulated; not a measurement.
{"formula": "BaCaAu5Si2", "space_group": "P4/mmm", "property": "optical response and colour of a metal", "method": {"name": "r²SCAN", "program": "dft", "known_error": "In our tests on 21 metals, its reflectance near 633 nm missed the measured one by 4 percentage points in the median, but by 19 to 28 in copper, TiN and AuAl₂, and in an earlier test by 38 in VN."}, "notes": ["The spectrum is that of independent particles, without local fields or spin–orbit coupling. The free electrons' damping isn't calculated, but taken as 0.1 eV. The transitions between bands are smeared by 0.1 eV, and their lifetimes, which would smooth peaks and dips, are left out.", "A reflectance is a flat surface's at normal incidence, and the colour is that of its mirror reflection in daylight. They and ε are means over polarisations. The film is free-standing and has that mean ε, and the sunlight is AM1.5G. The sphere is far smaller than the wavelength, and a value for a range is a mean over photon energy. The dip is the lowest clear local minimum from 390 to 750 nm, and its place is only rough.", "r²SCAN puts the filled d bands of Au too high, so any transitions from them begin too low, in a true metal by some tenths of an eV.", "The lowest plasmon is taken as the first energy at which ε₁ rises through zero with an ε₂ under 2, or under 5 if that zero is sharp. The strongest peak of energy loss can lie far higher. Over 8 eV ε₁ often grazes zero, so the plasmon can be many eV wide, and another zero could have counted. Its energy hasn't been tested against measurement."], "structure": {"cell": {"a": 4.759, "c": 9.63}, "sites": [["Ba", "1a", 0, 0, 0], ["Ca", "1b", 0, 0, 0.5], ["Au", "1c", 0.5, 0.5, 0], ["Au", "4i", 0, 0.5, 0.3041], ["Si", "2h", 0.5, 0.5, 0.2507]], "relaxed_in": "r²SCAN", "starting_structure": "a calculated one from the Alexandria database"}, "values": {"unscreened_plasma_energy_of_free_electrons_eV": 4.2, "least_unscreened_plasma_energy_over_polarisations_eV": 3.42, "polarisation_of_plasmon_and_onset": "across c", "lowest_plasmon_eV": 11.18, "interband_onset_eV": null, "reflectance_percent": {"450 nm": 42, "550 nm": 50, "633 nm": 56, "650 nm": 56}, "permittivity_at_633_nm": {"ε1": -4.7, "ε2": 12}, "dip_in_reflectance": {"wavelength_nm": 480, "reflectance_percent": 39}, "interband_ε2": {"0.5 eV": 18, "0.75 eV": 18, "1 eV": 18, "1.25 eV": 19, "1.5 eV": 24, "2 eV": 12, "3 eV": 13, "5 eV": 5.0}, "plasmonic_quality_−ε1/ε2_at_633_nm": 0.38, "colour_CIELAB": {"L*": 76, "a*": 5, "b*": 8, "C*": 9}, "sunlight_absorbed_by_an_opaque_piece_percent": 47, "daylight_through_a_10_nm_film_percent": 39, "width_of_hyperbolic_range_eV": 0.0, "absorption_of_a_small_sphere_in_water_um2_per_um3": {"400 to 700 nm": 20, "700 to 1350 nm": 6.4}, "mean_interband_ε2_from_800_to_2500_nm": 19}, "ground_state": {"method": "r²SCAN", "program": "dft", "energy_above_hull_meV_per_atom": 87, "magnetic_order": "none"}, "notes_on_the_results": {"notes": ["The free electrons' plasma energy is 4.20 eV (4.5 across c and 3.4 along c). The plasmon is given for light polarised across c, where the crystal conducts best. That polarisation's ε₁ first rises through zero at 1.12 eV, but with an ε₂ of 23 that is too damped to count as a plasmon. The lowest zero that is sharp, or has little loss, is the plasmon at 11.18 eV.", "Up to 8 eV, the mean ε₂ of the transitions between bands has local peaks of 26 at 1.4 eV and 12 at 2.9 eV. For light polarised across c, the ε₂ of the transitions between bands is already over 1 at 0.3 eV, the lowest energy that is looked at, so no onset is given. A clear window, in which it stays under 1 just above the plasmon, is looked for only where the plasmon lies under 5 eV.", "At 633 nm, by axis, ε is −10 + 14i across c and 6.1 + 9.5i along c. Depending on the polarisation, it reflects 66% across c and 35% along c, a contrast of 31 points.", "Between 0.5 and 5 eV, a small sphere of it in water absorbs with its most prominent peak at 2.40 eV, where its cross-section for each volume is 26 μm² per μm³ and ε is −1.8 + 8.1i for the polarisation that absorbs most. By 5 eV that cross-section has risen further, to 75. The sphere's plasmon needs ε₁ near −3.5 and a small ε₂.", "From 4.02 eV to 5.30 eV, ε₁ is negative for one polarisation and positive for another, and that is the widest of several such stretches. But to count as hyperbolic it has to be larger in size than ε₂ in both, and no such range is 0.05 eV wide. Within that stretch it comes nearest at 4.48 eV, where ε is −1.1 + 5.7i across c and 1.1 + 5.8i along c."]}, "run_times": {"this_property": ["r²SCAN single point with independent-particle optics (9 atoms, 294 k-points, 147-point k-mesh for the optics, 134 bands, k·p interpolation between the k-points): 96 s on 4 vCPUs (Intel Xeon)."]}}